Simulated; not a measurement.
{"formula": "Si2ON2", "space_group": "Cmc2_1", "property": "point defect", "of": {"defect": "Al on Si's site"}, "method": {"name": "DD-RSH-CAM supercell at one k-point, with the atoms relaxed from where r²SCAN left them after a search in PBEsol, and corrected for its size, with r²SCAN's changes of energy in a larger supercell of 160 atoms", "program": "VASP 6.6.1, with our DFT code for the band gap and the permittivities, and pydefect 0.10.1 for the correction", "known_error": "Four deep acceptors' levels were 0.4 to 1.2 eV deeper than measured; those tests had no larger supercell and no relaxation in the hybrid."}, "notes": ["Charges from +1 to −1 were calculated, in a supercell of 80 atoms whose images lie 10.5 Å apart. There, at one mean-value k-point, away from Γ, VASP relaxed 16 defect structures with PBEsol, and then, with r²SCAN, the best at each charge that the defect held. A relaxation stops, often at its first step in the second functional, once it is predicted to gain under 4 meV more in the first or 8 meV in the second, and that gain is counted. One that runs out of steps may have up to 50 meV left. The size correction (after Kumagai and Oba) uses a static permittivity of 5.3 to 6.4 by axis.", "Only the nearest neighbours are listed, so longer bonds may be left out.", "In our tests on nine oxides of Zn, Cd or main-group metals, DD-RSH-CAM's gap was always wider than the measured one, by 0.7 eV on average. So this gap may be too wide, and levels may lie nearer one edge or both than is given.", "The remaining notes are on the crystal's structure and ground state.", "The gap in r²SCAN is typically 20 to 30% too narrow, by our tests."], "structure": {"cell": {"a": 8.885, "b": 5.501, "c": 4.856}, "sites": [["Si", "8b", 0.1768, 0.1506, 0], ["O", "4a", 0, 0.2108, 0.0513], ["N", "8b", 0.2183, 0.1241, 0.6552]], "relaxed_in": "r²SCAN", "starting_structure": "a measured one from the Crystallography Open Database"}, "values": {"host_band_gap_eV": 8.13, "stable_charges": [0, -1], "further_charges_may_be_stable": true, "transition_levels": [{"charges": "0/-1", "above_valence_band_eV": 1.91, "below_conduction_band_eV": 6.22}], "capture_of_a_carrier": {"charge_before": 0, "captures": "electron", "zero_phonon_line_eV": 6.22, "relaxation_energy_eV": 1.27, "mean_phonon_energy_meV": 96, "huang_rhys_factor": 13.2, "classical_barrier_to_nonradiative_capture_eV": 4.82, "emission_peak_if_radiative_eV": 4.95, "emission_width_at_300_K_eV": 0.84}}, "ground_state": {"method": "r²SCAN", "program": "our DFT code", "energy_above_hull_meV_per_atom": 0, "magnetic_order": "none"}, "notes_on_the_results": {"notes": ["VASP then relaxed the perfect cell and four of the defect's structures in DD-RSH-CAM, on the same lattice. The perfect cell's atoms moved by up to 0.10 Å, which gained 0.27 eV, and the defect's structures were given the same moves beforehand. The valence-band top is the perfect cell's highest level, moved by r²SCAN's step from its k-point to the true top. The gap of 8.13 eV is DD-RSH-CAM's by our DFT code on r²SCAN's structure, less the 0.11 eV by which relaxing narrowed it at the cell's k-point. DD-RSH-CAM's share of exact exchange falls from 100% at short range to 31% at long range, which is the inverse of the crystal's electronic permittivity, and is half way between at 0.3 Å.", "With r²SCAN, VASP also relaxed the states that are stable or nearly so in a larger supercell, of 160 atoms whose images lie 13.2 Å apart, and corrected them likewise. That changed their energies by −0.01 eV at 0 and −0.05 eV at −1. DD-RSH-CAM wasn't run in that cell, and its energies at those charges are given the same changes.", "As the Fermi level rises through the gap, the defect's charge goes from 0 to −1. (0/−1) lies 1.91 eV above the valence-band top and 6.22 eV below the conduction-band bottom. No positive state was found to be stable in the gap (but no starting structure put a second hole into the first one's distortion).", "Counting from the valence-band top, the study from r²SCAN's energies, in HSE06's gap of 6.6 eV, has (0/−1) at 1.43 eV. That puts (0/−1) 5.18 eV below HSE06's conduction-band bottom. That study's energy at a charge of 0 isn't plain r²SCAN's, whose self-interaction tends to spread a carrier. The trapped hole's energy is taken from its orbital, as calculated in the same structure without that carrier.", "At a charge of −1, it has 1 O at 1.71 Å and 3 N at 1.83 Å, where Si had 1 O at 1.61 Å and 3 N at 1.72 Å. At a charge of 0, with one unpaired electron and 79% of the atoms' spin on one N, it has 1 O at 1.68 Å and 3 N at 1.79 to 1.94 Å, where Si had 1 O at 1.61 Å and 3 N at 1.72 Å.", "The defect's own relaxation in DD-RSH-CAM gained 0.03 eV at 0 and 0.02 eV at −1. With self-interaction taken out, the study in r²SCAN traps a hole 1.43 eV from the valence-band top, at a charge of 0. Methods can differ by half an eV or more on such a carrier, even on one structure.", "At a charge of 0 the defect can capture an electron from the conduction-band bottom, which frees 6.22 eV. The atoms then move, by 1.3 amu^½ Å in mass-weighted distance, and give 1.27 eV to phonons, so the emission peaks at 4.95 eV. Of that relaxation, 0.30 eV is the correction for the cell's size, mostly for the ions' polarisation beyond it. The motion and its forces are only those within the cell. By the forces that set off that motion, the phonons' mean energy is 96 meV, and so the Huang–Rhys factor is 13. That makes the band 0.82 eV wide at half its height in the cold, and 0.84 eV at 300 K. The two states' parabolas cross 4.8 eV up, which is the classical barrier to capture without light. Any error in DD-RSH-CAM's gap passes into these energies. Stiff modes rule the phonons' mean energy, so the Huang–Rhys factor is a lower bound. This hybrid's light wasn't checked against measurement.", "These further numbers aren't settled. A state at a charge of +1 isn't counted, since a carrier is held only weakly or loosely, and a distortion that wasn't calculated might trap it. If it is counted, then by DD-RSH-CAM's own states, at +1, 0 and −1, the uncounted state at a charge of +1 misses being stable by 0.61 eV. The energy of so spread a hole depends on the cell. At its one k-point, the perfect crystal's highest filled level lies 0.10 eV below the valence-band top, and the hole gains up to 0.56 eV by exchange with itself."]}, "run_times": {"this_property": ["Our DFT code, r²SCAN DFPT permittivity and Born charges with their ground state (10 atoms, 72 k-points, further k-points of its own for the field's response): 9 s on 4 vCPUs (AMD EPYC).", "Our DFT code, RPA@r²SCAN dielectric matrix at one q-point with its ground state (10 atoms, 6 k-points, 1,065 empty bands, 150 eV screening cutoff): 17 s on 16 vCPUs (AMD EPYC).", "Our DFT code, DD-RSH-CAM single point (10 atoms, 60 k-points): 16 s on 16 vCPUs (AMD EPYC).", "Our DFT code, DD-RSH-CAM's screened stand-in single point with band energies (10 atoms, 60 k-points, bands at 2 k-points): 23 s on 16 vCPUs (AMD EPYC).", "Our DFT code, r²SCAN single point (10 atoms, 72 k-points): 4 s on 4 vCPUs (AMD EPYC).", "Our DFT code, HSE06 single point with band energies (10 atoms, 60 k-points, bands at 2 k-points): 28 s on 16 vCPUs (AMD EPYC).", "Our DFT code, r²SCAN single point with band energies (10 atoms, 180 k-points, bands at 4 k-points): 5 s on 4 vCPUs (AMD EPYC).", "Our DFT code, r²SCAN DFPT Γ-point phonons, permittivity and Born charges with their ground state (10 atoms, 72 k-points, further k-points of its own for the field's response): 14 s on 16 vCPUs (AMD EPYC).", "pydefect, finite-size charge corrections, 28 runs: 2 to 3 s each on 4 vCPUs, summing to 57 s.", "Its runs, timed or not, include those on the perfect crystal, and the semilocal search for the defect's structures."]}}